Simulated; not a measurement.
{"formula": "HfPtSi2", "space_group": "Cmcm", "property": "electric field gradients and quadrupole couplings", "method": {"name": "r²SCAN", "program": "dft", "known_error": "These runs use's own PAW data, which differ from the ground state's."}, "notes": ["The gradients are for atoms at rest. Vzz is the tensor's principal value of largest size. A coupling is the size of eQVzz/h, for the isotope's tabulated quadrupole moment Q (Stone, IAEA, INDC(NDS)-0833, 2021). A site's number counts its element's sites in the structure's order.", "Spin–orbit coupling is left out, which can move the gradients at and beside Hf and Pt. In our tests it moved some heavy elements' by next to nothing, and Bi's in Bi₂Se₃ by over half.", "We haven't compared a gradient at Pt with measurement, so the known error doesn't cover it."], "caution": "Some of these results are doubtful; see the notes after them.", "structure": {"cell": {"a": 3.705, "b": 17.895, "c": 3.894}, "sites": [["Hf", "4c", 0, 0.0795, 0.25], ["Pt", "4c", 0, 0.3335, 0.25], ["Si", "4c", 0, 0.4642, 0.25], ["Si", "4c", 0, 0.7467, 0.25]], "relaxed_in": "r²SCAN", "starting_structure": "a guess, made by putting other elements into a known structure and scaling its cell"}, "values": {"sites": {"Hf": {"Vzz_1e21_V_per_m2": -6.96, "asymmetry": 0.87, "isotope": "177Hf", "quadrupole_coupling_size_MHz": 567, "highest_NQR_line_MHz": 112}, "Pt": {"Vzz_1e21_V_per_m2": -11.4, "asymmetry": 0.05, "Vzz_axis": "along b (towards a neighbouring Si)"}, "Si1": {"Vzz_1e21_V_per_m2": 2.35, "asymmetry": 0.41}, "Si2": {"Vzz_1e21_V_per_m2": -2.01, "asymmetry": 0.06}}}, "ground_state": {"method": "r²SCAN", "program": "dft", "energy_above_hull_meV_per_atom": 94, "magnetic_order": "none"}, "notes_on_the_results": {"notes": ["By Löwdin's projections in the DFT code, Pt's d orbitals hold 8.93 electrons, and dxy + dx²−y² − (dxz + dyz)/2 − dz² is +0.06, with z along the axis of Vzz. These counts move charge from anions to cations, so they compare only between sites with like neighbours, and to about 0.03 electron. A positive imbalance makes Vzz more positive, but uneven p orbitals, which aren't counted, often outweigh it.", "The gradient at Pt is what is left of large parts that cancel.", "At Hf, Si1 and Si2, a coarser mesh of k-points may change the gradient by up to a quarter, or by 0.04 × 10²¹ V/m² where it is small.", "Where the asymmetry is near 1, Vzz's sign and axis say little.", "The remaining notes are on the crystal's structure and ground state.", "The crystal's relaxation moved far from the starting structure."]}, "run_times": {"this_property": ["r²SCAN single point with electric field gradients (8 atoms, 3,250 k-points): 2.1 min on 4 vCPUs (Intel Xeon).", "r²SCAN single point with electric field gradients on a coarser k-mesh as a check (8 atoms, 1,512 k-points): 99 s on 4 vCPUs (Intel Xeon).", "r²SCAN single point (8 atoms, 720 k-points): 27 s on 4 vCPUs (AMD EPYC).", "Together these used 17 vCPU-minutes."]}}